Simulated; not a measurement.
{"what": "The least recoil energy that knocks W off a surface, as in sputtering and in the ion step of plasma atomic layer etching", "surface": "bare W(110), then modified (added O: 1 in the cell, or 1.2 per nm²)", "kick": "It's given to the W atom, along the outward normal.", "series": "Other records change the material, its ending, the modifier, its coverage, the kicked atoms or the angle.", "method": "Born–Oppenheimer molecular dynamics in plane-wave PAW DFT, with r²SCAN in VASP, a cutoff of 400 eV and no dipole correction. It has a shifted 2×2 mesh, Gaussian smearing of 0.2 eV, whose free energy it follows, and the PAW files O and W.", "search": "The kicked atoms are given one common velocity, and the rest start still, at 0 K. Velocity Verlet moves them on VASP's forces, with no thermostat and a time step that keeps each move under about 0.1 Å. As bonds stretch, the electrons are solved again from spin-polarised starts, and a lower state is taken. A trial near the threshold then goes back to about where that state became the lower. The energy that it still gains is added to the outward motion of the kicked atoms and their ligands. A trial ends once the leading atom has turned back, or has come clear, with whatever it carries, by 2.5 Å more than the covalent radii's sum and at least 4 Å, or by 0.8 Å less once it's over the whole slab and pulled by under 0.2 eV/Å. One that does neither in 1.6 ps or 700 steps, or that nears the slab's next image, counts as not leaving. One that is clear counts as leaving if it has energy to spare. That is its kinetic energy along the normal, less the binding that remains and the numerical drift of the total energy, of which a hot molecule, or one with atoms that weren't kicked, is charged only its rise's share. The binding comes from the slab and the fragment calculated apart, each neutral and as it stands. Kicks are tried until one that takes it off and one that doesn't lie within 6%. That assumes that a stronger kick never does less, which can fail where the atom runs into others or can take them with it. Where that seemed likely, a weaker kick was tried too.", "limits": "This is one site and one direction, and counts only the first flight. What leaves is taken to be neutral, and the electrons stay in their lowest state that was found. Their total spin is free to change, which a real flight may be too quick for, and would then cost more. There are no vibrations, which would spread the threshold, and no spin–orbit coupling, which would lower it for a heavy open-shell atom. It isn't the ion energy at which sputtering begins, since an ion passes on only part of its energy, and that has to be turned outwards.", "check_against_measurements": "Three thresholds in r²SCAN were checked against electron-beam damage. A threshold's largest part is the energy to free an atom, which was checked by 24 elements' cohesive energies, without zero-point or spin–orbit terms. In r²SCAN those are a mean of 0.36 eV (6%) off, and the differences between elements 0.51 eV (25%), of which 94% have the right sign. The three thresholds meet the marks that were set beforehand, but those differences miss theirs, of 20%, so a comparison between elemental solids is rough. W's own cohesive energy is 8.06 eV, 9.4% under the measured one (Kittel, 2005). Its bonds to other elements weren't checked.", "slab": "W₆₀O, over 85 Å². The slab was cut from the bulk crystal, with 5 atomic layers. The lowest 2 are held at the bulk's places. The modified layer is the lowest, in r²SCAN+rVV10 in our DFT code, of those that learned potentials proposed after 6,378 trial structures. A plasma leaves a layer that is less ordered, and often thicker. Its lattice is r²SCAN+rVV10's, from our DFT code. Its free atoms were relaxed in r²SCAN in VASP, to a largest force of 0.04 eV/Å.", "threshold_in_r²SCAN": {"eV": 10.9, "between_eV": [10.81, 11.45], "found": "where the spare energy vanishes, by interpolation", "the_W_leaves_just_above_it_as": "W", "ratio_to_the_frozen_removal_energy": 1.05}, "the_kicked_atoms": {"about": "In r²SCAN, before the kick. Bonds are judged by distance, up to 1.25 times the covalent radii's sum, but none is counted between a compound's cations, and only one for an H on a non-metal. Bader's charges scatter by about 0.1 e between like atoms.", "kicked_mass_Da": 183.8, "depth_of_the_W_under_the_highest_atom_Å": 1.16, "bonds_to_the_rest_Å": {"W–W": [2.7, 2.71, 2.74, 2.77, 2.8, 2.81, 3.13, 3.13, 3.15, 3.15], "W–O": [2.06]}, "in_the_way": "Going straight, a kicked W would pass 1.70 Å from O 60. They're 2.06 Å apart at rest, and their covalent radii sum to 2.28. So it probably has to squeeze past, and the threshold may not be a measure of its bonds alone.", "Bader_charges_e": {"the_kicked_W": 0.28, "mean_of_the_atoms_that_hold_it": {"O": -1.07, "W": 0.05}}}, "frozen_removal_energy": {"about": "The energy to take the kicked atoms far away with every atom frozen, theirs and the slab's, as single points on the r²SCAN structure. The slab and the free atoms are each neutral, and each the lowest that a few starting spins led to. The other methods start from r²SCAN's electronic states, and only rVV10 has long-range dispersion. Nothing relaxes, so it's more than a desorption energy.", "eV": {"r²SCAN": 10.3, "r²SCAN+rVV10": 10.71, "PBEsol": 11.6, "RPBE": 9.54}, "the_methods": "agree that it costs energy", "spread_eV": 2.06, "spread_%_of_r²SCAN's": 20.0, "moments_in_r²SCAN_μB": {"free W": 6, "the slab that is left": 0.0}, "note": "That is r²SCAN's lowest state of the free atom, but the real one's has 4 unpaired electrons, by ASE's table."}, "trials_in_r²SCAN": [{"kick_eV": 9.188, "outcome": "the W turned back", "after_fs": 236, "steps_calculated": 84, "highest_rise_Å": 3.01, "gained_by_changes_of_spin_state_eV": 0.02, "drift_of_the_total_energy_%_of_the_kick": 0.1}, {"kick_eV": 10.21, "outcome": "the W turned back", "after_fs": 349, "steps_calculated": 122, "highest_rise_Å": 3.66, "gained_by_changes_of_spin_state_eV": 0.03, "drift_of_the_total_energy_%_of_the_kick": 0.1}, {"kick_eV": 10.81, "outcome": "W comes clear, but would fall back", "after_fs": 451, "steps_calculated": 156, "highest_rise_Å": 4.96, "kinetic_energy_along_the_normal_eV": 0.12, "binding_that_remains_eV": 0.14, "spare_eV": -0.03, "gained_by_changes_of_spin_state_eV": 0.04, "drift_of_the_total_energy_%_of_the_kick": 0.1}, {"kick_eV": 11.45, "outcome": "W leaves", "after_fs": 291, "steps_calculated": 104, "highest_rise_Å": 4.76, "kinetic_energy_along_the_normal_eV": 0.65, "binding_that_remains_eV": 0.17, "spare_eV": 0.47, "gained_by_changes_of_spin_state_eV": 0.01, "drift_of_the_total_energy_%_of_the_kick": 0.1}, {"kick_eV": 12.84, "outcome": "W leaves", "after_fs": 223, "steps_calculated": 82, "highest_rise_Å": 4.61, "kinetic_energy_along_the_normal_eV": 1.31, "binding_that_remains_eV": 0.18, "spare_eV": 1.1, "gained_by_changes_of_spin_state_eV": 0.02, "drift_of_the_total_energy_%_of_the_kick": 0.2}, {"kick_eV": 13.55, "outcome": "W leaves", "after_fs": 224, "steps_calculated": 84, "highest_rise_Å": 4.73, "kinetic_energy_along_the_normal_eV": 1.27, "binding_that_remains_eV": 0.19, "spare_eV": 1.08, "gained_by_changes_of_spin_state_eV": 0.02, "drift_of_the_total_energy_%_of_the_kick": 0.0}, {"kick_eV": 14.72, "outcome": "WO leaves", "after_fs": 232, "steps_calculated": 88, "highest_rise_Å": 5.13, "kinetic_energy_along_the_normal_eV": 2.08, "binding_that_remains_eV": 0.09, "spare_eV": 1.98, "gained_by_changes_of_spin_state_eV": 0.5, "drift_of_the_total_energy_%_of_the_kick": 0.0}], "the_slowest_flight_that_left": {"about": "In r²SCAN, after the kick of 11.45 eV. The rise, the kinetic energy and the pull are along the normal, for the centre of mass of the kicked atoms with any ligands that hung on them, less any that have broken away. Their moment is that within the PAW spheres, which hold only part of it.", "columns": ["fs", "rise_Å", "kinetic_energy_eV", "the_cell's_potential_energy_eV", "pull_back_eV_per_Å", "moment_μB"], "rows": [[15.86, 0.54, 10.01, 1.26, 4.13, 0.0], [33.25, 1.07, 8.18, 2.95, 2.73, 1.37], [51.25, 1.57, 6.7, 4.53, 3.31, 2.41], [69.25, 2.02, 5.14, 5.76, 3.45, 3.04], [93.25, 2.53, 3.64, 7.4, 2.24, 3.3], [120.25, 3.01, 2.4, 8.85, 3.08, 3.79], [159.25, 3.53, 1.24, 9.66, 1.16, 4.35], [207.25, 4.03, 0.85, 9.97, 0.49, 4.49], [261.25, 4.51, 0.69, 10.12, 0.22, 4.53]], "hardest_pull_eV_per_Å": 4.13, "at_a_rise_of_Å": 0.54, "as_W_comes_clear": {"angle_from_the_normal_deg": 17, "kinetic_energy_of_its_sideways_motion_eV": 0.06, "kinetic_energy_of_the_slab_eV": 0.38, "largest_move_of_an_atom_of_the_slab_Å": 0.3}}, "least_energy_of_a_particle_that_could_give_the_kick": {"about": "By the kinematics of one elastic head-on collision, from the r²SCAN threshold. They hold only for one direct hit from behind the atom, as by an electron that has crossed a thin foil, and aren't thresholds for a plasma's ions.", "an_ion_eV": {"He": 130.0, "Ne": 30.4, "Ar": 18.5, "Kr": 12.6, "Xe": 11.2}, "an_electron_keV": 580.0}, "tests_of_the_method": {"The frozen removal energy in r²SCAN on a shifted 4×4 mesh": {"eV": 10.42, "difference_eV": 0.12, "difference_%": 1.2}}, "structure": {"about": "In Å, with atoms counted from 0.", "cell": [[10.485, 0.0, 0.0], [-3.813, 8.088, 0.0], [0.0, 0.0, 24.1]], "symbols": ["W", "W", "W", "W", "W", "W", "W", "W", "W", "W", "W", "W", "W", "W", "W", "W", "W", "W", "W", "W", "W", "W", "W", "W", "W", "W", "W", "W", "W", "W", "W", "W", "W", "W", "W", "W", "W", "W", "W", "W", "W", "W", "W", "W", "W", "W", "W", "W", "W", "W", "W", "W", "W", "W", "W", "W", "W", "W", "W", "W", "O"], "positions": [[-0.477, 4.718, 2.0], [0.0, 7.414, 2.0], [1.43, 0.674, 2.0], [1.906, 3.37, 2.0], [2.383, 6.066, 2.0], [4.289, 2.022, 2.0], [4.766, 4.718, 2.0], [5.242, 7.414, 2.0], [6.672, 0.674, 2.0], [7.149, 3.37, 2.0], [-2.86, 6.066, 2.0], [-0.953, 2.022, 2.0], [0.953, 5.392, 4.235], [5.242, 0.0, 4.235], [2.86, 1.348, 4.235], [3.336, 4.044, 4.235], [3.813, 6.74, 4.235], [5.719, 2.696, 4.235], [6.196, 5.392, 4.235], [0.0, 0.0, 4.235], [8.102, 1.348, 4.235], [-1.906, 4.044, 4.235], [-1.43, 6.74, 4.235], [0.477, 2.696, 4.235], [2.386, 6.062, 6.473], [6.672, 0.673, 6.474], [4.288, 2.025, 6.472], [4.768, 4.715, 6.473], [5.24, 7.417, 6.468], [7.152, 3.366, 6.465], [-2.862, 6.063, 6.471], [1.43, 0.672, 6.465], [-0.952, 2.024, 6.473], [-0.476, 4.722, 6.467], [-0.002, 7.414, 6.473], [1.907, 3.367, 6.473], [3.82, 6.732, 8.718], [8.102, 1.347, 8.706], [5.732, 2.702, 8.714], [6.197, 5.381, 8.695], [0.002, -0.007, 8.711], [-1.898, 4.046, 8.712], [-1.436, 6.736, 8.703], [2.855, 1.346, 8.715], [0.474, 2.684, 8.699], [0.962, 5.384, 8.721], [5.242, -0.003, 8.69], [3.336, 4.034, 8.72], [5.258, 7.418, 10.83], [-0.921, 2.021, 10.854], [7.143, 3.38, 10.847], [-2.882, 6.052, 10.854], [1.433, 0.689, 10.849], [-0.491, 4.712, 10.833], [-0.008, 7.38, 10.862], [4.332, 1.92, 10.829], [1.929, 3.357, 10.922], [2.359, 6.132, 10.871], [6.688, 0.663, 10.857], [4.761, 4.689, 10.924], [3.051, 4.633, 12.078]], "held_atoms": [0, 1, 2, 3, 4, 5, 6, 7, 8, 9, 10, 11, 12, 13, 14, 15, 16, 17, 18, 19, 20, 21, 22, 23], "kicked_atoms": [56], "direction_of_the_kick": [0, 0, 1], "moves_of_over_0.2_Å_by_the_end_of_the_trial_at_11.45_eV": {"W 52": [-0.1, -0.17, -0.05], "W 56": [0.13, 0.4, 4.76], "O 60": [0.2, 0.22, -0.04]}}, "run_times": ["r²SCAN relaxation in VASP (61 atoms): 1,723 s on 32 vCPUs (AMD EPYC).", "single point in VASP (r²SCAN), 9 runs (59 to 61 atoms): 222 to 840 s each on 32 vCPUs (AMD EPYC, Intel Xeon).", "single points of a free atom or molecule in VASP, in several spin states (r²SCAN), 2 runs (1 to 2 atoms): 222 to 588 s each on 16 vCPUs (AMD EPYC).", "a leg of a r²SCAN trajectory in VASP, 25 runs (61 atoms): 1,059 to 9,105 s each on 32 vCPUs (AMD EPYC, Intel Xeon).", "single points in VASP (r²SCAN, r²SCAN+rVV10, PBEsol, RPBE), 2 runs (60 to 61 atoms): 447 to 715 s each on 32 vCPUs (AMD EPYC).", "single points of a free atom or molecule in VASP, in several spin states (r²SCAN, r²SCAN+rVV10, PBEsol, RPBE) (1 atoms): 1,094 s on 16 vCPUs (AMD EPYC).", "r²SCAN single point in VASP, with Bader's charges by critic2 (61 atoms): 263 s on 32 vCPUs (AMD EPYC)."]}